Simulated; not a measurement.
{"formula": "Cs2TiS3", "space_group": "Cmcm", "property": "spin–orbit splittings at the band edges", "method": {"name": "r²SCAN with spin–orbit coupling", "program": "dft", "known_error": "In our tests on 11 semiconductors with no atom heavier than tellurium, r²SCAN's split-off energies were typically 5% under the measured ones (in Carrier and Wei, arXiv:cond-mat/0403409), while its gaps are usually too narrow, and its spin splittings have had only one test against measurement (Sakano et al., arXiv:1205.3005)."}, "notes": ["The bands, and so the gap, were made self-consistent with spin–orbit coupling, with no atom moved.", "The crystal has an inversion, which with time reversal keeps every level twofold, so no band's spins are split.", "Coordinates of k are in the reciprocal axes of the conventional cell.", "The remaining notes are on the crystal's structure and ground state.", "The gap in r²SCAN+rVV10 is typically 20 to 30% too narrow, by our tests."], "values": {"r²SCAN_gap_without_the_coupling_eV": 1.55, "r²SCAN_gap_with_the_coupling_eV": 1.55, "valence_top_at": "zone-boundary point k = (1, 0, 0)", "conduction_bottom_at": "zone-boundary point k = (1, 0, 0)", "valence_spin_splitting_meV": 0, "valence_spin_splitting_coefficient_α_eV_Å": 0, "conduction_spin_splitting_meV": 0, "conduction_spin_splitting_coefficient_α_eV_Å": 0}, "structure": {"cell": {"a": 12.48, "b": 9.035, "c": 6.523}, "sites": [["Cs", "8g", 0.1552, 0.161, 0.25], ["Ti", "4c", 0, 0.5786, 0.25], ["S", "4c", 0, 0.8253, 0.25], ["S", "8e", 0.3712, 0, 0]], "relaxed_in": "r²SCAN+rVV10", "starting_structure": "a calculated one from the Open Quantum Materials Database"}, "ground_state": {"method": "r²SCAN+rVV10", "program": "dft", "energy_above_hull_meV_per_atom": 0, "magnetic_order": "none"}, "notes_on_the_results": {"notes": ["Without the coupling, neither edge is a threefold level that lies clear of the other bands, so no split-off energy is given.", "The remaining notes are on the crystal's structure and ground state.", "The crystal's relaxation began in space group C2/c with 12 atoms in the primitive cell, and ended within 0.03 Å of the higher symmetry of space group Cmcm."]}, "run_times": {"this_property": ["r²SCAN single point, 2 runs (12 atoms): 11 s (30 k-points) and 21 s (96 k-points) on 4 vCPUs (Intel Xeon).", "r²SCAN single point with band energies (12 atoms, 30 k-points, bands at 67 k-points): 15 s on 16 vCPUs (Intel Xeon).", "r²SCAN single point with band energies (12 atoms, 30 k-points, bands at 5 k-points): 13 s on 4 vCPUs (Intel Xeon).", "r²SCAN+SOC single point with band energies (12 atoms, 30 k-points, with a search for the band edges over many further k-points): 7 s on 16 vCPUs (AMD EPYC).", "Together these used 8.9 vCPU-minutes."]}}